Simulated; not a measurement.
{"formula": "BaSr3Ir2", "space_group": "C2/m", "property": "magnetic ground state among collinear orders", "method": {"name": "r²SCAN+rVV10", "program": "dft", "known_error": "On metals with no moment on V to Ni or in an f shell in our tests, it told rightly whether a magnet has a net moment or is an antiferromagnet in 4 of 7, gave moments to 7 of 18 that have no magnetic order, and made weak magnets' moments several times too large. Its competing phases and elements may have used any of our builds. Put on one zero, their energies agreed within 0.13 meV per atom in nine of ten, but about one magnetic run in fifty ended in another state."}, "notes": ["The moments are spins alone, and a site's is that within a sphere whose radius is about 0.4 of its atom's shortest bond.", "A label such as Ir1 counts that element's sites, in the structure's order.", "The polarisation is averaged over about 0.1 eV.", "The values leave out spin–orbit coupling."], "caution": "Some of these results are doubtful; see the notes after them.", "values": {"magnetic_order": "ferrimagnetic", "kind_of_order_is_decided_in_this_method": false, "net_moment_μB_per_formula_unit": 0.05, "magnetisation_T": 0.003, "site_moments_μB": {"Ba": 0.03, "Ir1": -0.07, "Ir2": 0.05}, "spin_polarisation_at_fermi_level_percent": 9, "list_of_orders": [{"order": "weak moments", "energy_meV_per_magnetic_atom": 0}, {"order": "no moments", "energy_meV_per_magnetic_atom": 25}]}, "structure": {"cell": {"a": 18.538, "b": 4.526, "c": 12.311, "beta": 117.14}, "sites": [["Ba", "4i", 0.1583, 0, 0.2392], ["Sr", "4i", 0.1665, 0, 0.7474], ["Sr", "4i", 0.4104, 0, 0.5546], ["Sr", "4i", 0.4109, 0, 0.0685], ["Ir", "4i", 0.2396, 0, 0.0242], ["Ir", "4i", 0.2402, 0, 0.5249]], "relaxed_in": "r²SCAN+rVV10", "starting_structure": "a calculated one from the Alexandria database"}, "ground_state": {"method": "r²SCAN+rVV10", "program": "dft", "energy_above_hull_meV_per_atom": 36}, "notes_on_the_results": {"notes": ["By their coarse meshes of k-points, the list's energies can be several meV off.", "The magnetic order is undecided, since a rougher run with opposed spins, which are slight within the atomic spheres, ended near or below parallel spins and wasn't followed up. The values are for the lowest of the other states. Spins are parallel out to 4.53 Å, and opposed in all of the Ir1–Ir2 pairs at 5.85 Å and in all at 6.16 Å. DFT often gives a metal weak moments that the real one lacks, so this one's may not be real.", "This is the lowest state, but for one that is told of below, found from eight collinear starts. The list's distances and energies, per Ir, are from rougher runs with fewer k-points, on the structure relaxed from parallel spins. With the two compared states relaxed and with the full k-points, the best other state whose large spins aren't parallel, which has no moments, lies 24 meV per Ir higher. One rougher run, whose opposed spins are slight within the atomic spheres, ended 4.4 meV per Ir below parallel spins, and isn't counted among the other states. So parallel spins may lead by less or not at all."]}}